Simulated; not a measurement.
{"formula": "CuGaCl4", "space_group": "P-42c", "property": "band gap", "method": {"name": "HSE06, without phonons or spin–orbit coupling, but for the values that name the coupling", "program": "dft", "known_error": "In our tests on 80 compounds of Cu or Ag, HSE06 missed the measured gap by 0.35 eV on average, and was usually too narrow."}, "values": {"band_gap_eV": 3.79, "gap_type": "indirect", "valence_top_at": "M", "conduction_bottom_at": "Γ", "least_direct_gap_eV": 3.84, "least_direct_gap_at": "Γ", "band_gap_with_spin_orbit_eV": 3.74}, "structure": {"cell": {"a": 5.43, "c": 10.141}, "sites": [["Cu", "2e", 0, 0, 0], ["Ga", "2b", 0.5, 0, 0.25], ["Cl", "8n", 0.2358, 0.2665, 0.6261]], "relaxed_in": "r²SCAN", "starting_structure": "a measured one from the Crystallography Open Database"}, "ground_state": {"method": "r²SCAN", "program": "dft", "energy_above_hull_meV_per_atom": 0, "band_gap_eV": 2.32, "magnetic_order": "none"}, "notes_on_the_results": {"notes": ["The gap with spin–orbit coupling is HSE06's, less the 0.05 eV that the coupling takes from the gap in r²SCAN on this structure."]}, "run_times": {"this_property": ["HSE06 single point with band energies (12 atoms, 75 k-points, bands at 5 k-points): 38 s on 16 vCPUs (AMD EPYC).", "r²SCAN+SOC single point with band energies (12 atoms, 36 k-points, with a search for the band edges over many further k-points): 42 s on 16 vCPUs (AMD EPYC).", "Together these used 21 vCPU-minutes.", "Of these, the runs added for a study of the band edges with spin–orbit coupling (methods run: r²SCAN+SOC) used 11 vCPU-minutes.", "A calculation may also rest on runs that weren't added for it."]}}